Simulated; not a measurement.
{"formula": "Li3Mg2SbO6", "space_group": "C2/m", "property": "orbital make-up of the electronic states", "method": {"name": "r²SCAN, with Löwdin's projections of the states", "program": "our DFT code", "known_error": "In our tests on 61 crystals, our DFT code and VASP agreed within 0.05 eV on a centre and 1 point on a share nine times in ten, but another choice of orbitals often changes a share by 10 to 60% of itself, and typically moves a centre by 0.1 eV, or by 0.3 for an early metal's d and 0.7 for a metal's p."}, "notes": ["Our DFT code projects the states on free atoms' orbitals, made orthogonal by Löwdin's method, and our own script averages over energy, so counts and shares are approximate.", "A shell's centre is the mean energy of the middle 80% of its filled states, over all its element's atoms, and its marks are the means around their 10% and 90% points. Its count includes its share of the bonds, so a formally empty shell has one too.", "What a shell has below the lowest energy that is counted, as in the 2s bands of N, O and F, is left out, so its count can be short.", "Energies are from the valence-band top, and states are counted down to −12 eV, or −17 for Sb 5s. A shell may have gaps between its marks, so its centre is a mean and needn't be a level. Weight in a distant band can pull a mark far out, and the centre too.", "The shares of the highest filled and the lowest empty state are means over any states that are degenerate with them. Those within 0.3 eV can differ, since a flatter band nearby can outweigh that state.", "These states are calculated without spin–orbit coupling, which would split Sb 5p.", "The remaining notes are on the crystal's structure and ground state.", "The gap in r²SCAN is typically 20 to 30% too narrow, by our tests."], "caution": "Some of these results are doubtful; see the notes after them.", "structure": {"cell": {"a": 5.198, "b": 8.989, "c": 5.164, "beta": 109.77}, "sites": [["Li", "2a", 0, 0, 0], ["Li", "4g", 0, 0.3321, 0], ["Mg", "4h", 0, 0.1666, 0.5], ["Sb", "2d", 0, 0.5, 0.5], ["O", "4i", 0.2575, 0, 0.7265], ["O", "8j", 0.236, 0.3405, 0.7302]], "relaxed_in": "r²SCAN", "starting_structure": "a calculated one, made by putting other elements into a structure from the Materials Project or the Crystallography Open Database and relaxing it with the learned potential PET-OMat"}, "values": {"filled_shells": {"Sb 5s": {"electrons_per_atom": 0.7, "centre_eV": -7.02, "lower_mark_eV": -7.1, "upper_mark_eV": -6.9}, "Sb 5p": {"electrons_per_atom": 1.1, "centre_eV": -3.98, "lower_mark_eV": -4.4, "upper_mark_eV": -2.9}, "O 2p": {"electrons_per_atom": 5.3, "centre_eV": -1.69, "lower_mark_eV": -4.2, "upper_mark_eV": -0.3}}, "shares_within_0.3_eV_of_the_valence_band_top_percent": {"O 2p": 98, "the rest": 2}, "shares_within_0.3_eV_of_the_conduction_band_bottom_percent": {"O 2p": 26, "Sb 5s": 21, "the rest": 53}, "shares_of_the_highest_filled_state_percent": {"O 2p": 99, "the rest": 1}, "shares_of_the_lowest_empty_state_percent": {"O 2p": 22, "Sb 5s": 20, "the rest": 58}}, "ground_state": {"method": "r²SCAN", "program": "our DFT code", "energy_above_hull_meV_per_atom": 9, "magnetic_order": "none"}, "notes_on_the_results": {"notes": ["The rest of the states lies in shells that aren't named, such as most elements' outer s, or in no orbital, as between the atoms. At the conduction-band bottom it is so large that the named shells are a poor description. Most metals' empty p shells aren't projected on, so their neighbours' counts and shares take in part of that weight.", "The remaining notes are on the crystal's structure and ground state.", "The crystal lies 9 meV per atom above another structure of this formula, one from our own calculations in space group C2."]}, "run_times": {"this_property": ["Our DFT code, r²SCAN single point with density of states (12 atoms, 180 k-points, 2,028-point k-mesh for the density of states): 13 s on 16 vCPUs (AMD EPYC)."]}}